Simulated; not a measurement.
{"formula": "TiO2", "space_group": "P2_1/c", "property": "point defect", "of": {"defect": "Er on Ti's site"}, "method": {"name": "HSE06 supercell at one k-point, with the atoms held where r²SCAN left them after a search in PBEsol, and corrected for its size, with the 4f electrons of Er held in the core, as many as Er³⁺ has", "program": "VASP 6.6.1, with our DFT code for the band gap and the permittivities, and pydefect 0.10.1 for the correction", "known_error": "This sort of defect wasn't checked systematically, but donors' levels deeper than 0.1 eV were 0.3 eV from measured ones on average, and anion vacancies' 0.5 eV; any level at which the 4f shell of Er gains or loses an electron is missing, and so is any charge that needs one; it binds localised holes less deeply than our study in r²SCAN, by up to 2 eV in the widest gaps."}, "notes": ["Charges from +1 to −1 were calculated, in a supercell of 96 atoms whose images lie 10.1 Å apart. There, at one mean-value k-point, away from Γ, VASP relaxed nine defect structures with PBEsol, and then, with r²SCAN, the best at each charge that the defect held. A relaxation stops, often at its first step in the second functional, once it is predicted to gain under 4 meV more in the first or 8 meV in the second, and that gain is counted. One that runs out of steps may have up to 50 meV left. The size correction (after Kumagai and Oba) uses a static permittivity of 21 to 30 by axis.", "The 4f electrons of Er are held in the core, so any band edge, level or trapping that they would bring is left out.", "This Er has no valence electron left to give once the defect's charge is −1, so at +1 the further holes are on the host's atoms. Only the nearest neighbours are listed, so longer bonds may be left out.", "In such a compound of Ti, HSE06's gap may be too wide as well as too narrow, and the levels' depths err with it.", "The remaining notes are on the crystal's structure and ground state.", "The gap in r²SCAN is typically 20 to 30% too narrow, by our tests."], "caution": "Some of these results are doubtful; see the notes after them.", "structure": {"cell": {"a": 4.804, "b": 4.866, "c": 5.04, "beta": 99.87}, "sites": [["Ti", "4e", 0.223, 0.0545, 0.2855], ["O", "4e", 0.0537, 0.742, 0.5366], ["O", "4e", 0.4365, 0.1777, 0.6477]], "relaxed_in": "r²SCAN", "starting_structure": "a calculated one from the Materials Project"}, "values": {"host_band_gap_eV": 3.84, "stable_charges": [1, 0, -1], "transition_levels": [{"charges": "+1/0", "above_valence_band_eV": 0.24, "below_conduction_band_eV": 3.6}, {"charges": "0/-1", "above_valence_band_eV": 0.65, "below_conduction_band_eV": 3.19}]}, "ground_state": {"method": "r²SCAN", "program": "our DFT code", "energy_above_hull_meV_per_atom": 41, "magnetic_order": "none"}, "notes_on_the_results": {"notes": ["VASP then ran HSE06 on four of the defect's structures and on the perfect cell, with the atoms held. Those are the states that were stable in r²SCAN or might become so, and the hybrid hasn't tested any other charge. The valence-band top is the perfect cell's highest level, moved by r²SCAN's step from its k-point to the true top, and the gap of 3.8 eV is HSE06's by our DFT code.", "As the Fermi level rises through the gap, the defect's charge goes from +1 to 0, then −1. (+1/0) lies 0.24 eV above the valence-band top and 3.60 eV below the conduction-band bottom. (0/−1) lies 0.65 eV above the valence-band top and 3.19 eV below the conduction-band bottom.", "Counting from the valence-band top, the study from r²SCAN's energies, in the same gap, has (+1/0) unsettled at 0.20 eV; (0/−1) at 0.43 eV. That study's energy at a charge of 0 isn't plain r²SCAN's, whose self-interaction tends to spread a carrier. The trapped hole's energy is taken from its orbital, as calculated in the same structure without that carrier.", "At a charge of −1, it has 7 O at 2.11 to 2.24 Å, where Ti had 7 O at 1.86 to 2.22 Å. At a charge of 0, with one unpaired electron and 52% of the atoms' spin on one O, it has 7 O at 2.09 to 2.26 Å, where Ti had 7 O at 1.86 to 2.22 Å. At a charge of +1, it has 7 O at 2.12 to 2.23 Å, where Ti had 7 O at 1.86 to 2.22 Å, and 2 O atoms have moved 0.7 to 0.8 Å off their sites, and two O have formed a bond of 1.50 Å.", "At a charge of +1, HSE06 leaves a force of 1.1 eV/Å, net of any in the perfect cell, on an atom, so that state might gain up to some tenths of an eV by relaxing. With self-interaction taken out, the study in r²SCAN traps a hole 0.43 eV from the valence-band top, at a charge of 0. Methods can differ by half an eV or more on such a carrier, even on one structure.", "The remaining notes are on the crystal's structure and ground state.", "The crystal lies 41 meV per atom above another structure of this formula, a measured one (COD 7206075) in space group I4_1/amd.", "Another structure of this formula, a measured one (COD 9001681) in space group P4_2/mnm, lies 27 meV per atom below the crystal."]}, "run_times": {"this_property": ["Our DFT code, r²SCAN single point (12 atoms, 90 k-points): 7 s on 4 vCPUs (AMD EPYC).", "Our DFT code, HSE06 single point with band energies (12 atoms, 90 k-points, bands at 5 k-points): 59 s on 16 vCPUs (AMD EPYC).", "Our DFT code, r²SCAN single point with band energies (12 atoms, 160 k-points, bands at 4 k-points): 10 s on 4 vCPUs (AMD EPYC).", "Our DFT code, r²SCAN DFPT Γ-point phonons, permittivity and Born charges with their ground state (12 atoms, 126 k-points, further k-points of its own for the field's response): 22 s on 16 vCPUs (AMD EPYC).", "pydefect, finite-size charge corrections, 19 runs: 2 to 5 s each on 4 vCPUs, summing to 57 s.", "Its runs, timed or not, include those on the perfect crystal, and the semilocal search for the defect's structures."]}}